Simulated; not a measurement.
{"subject": "A step of wet etching: the Zr–O bond of Zr(OH)₃–OZr(OH)₃, attacked in water by water, with no further water molecules", "context": "The cluster is a free molecule that stands for one site of ZrO₂, with no lattice to hold it. A metal starts with at most four neighbours here, fewer than it has in many solids, and so may react far more easily than its film. Its levels include its uptake of water, which is taken to be fast, so they aren't like for like with a nonmetal's. It can take up only the case's own few waters, which it shares with any second metal, so it may still have too few. The etchant is met in rinses and every aqueous bath. Clusters and etchants are crossed systematically, so this needn't be a workable etch, and one step's rate isn't a film's etch rate.", "cluster_smiles": "[OH][Zr]([OH])([OH])[O:2][Zr:1]([OH])([OH])[OH]", "etchant_smiles": "[OH2:3]", "numbered_atoms": "1 is the centre, 2 leaves it, and 3 or an atom like it attacks. Protons on N, O, S and halogens are free to move, so the names are of the starting forms.", "total_charge": 0, "method": {"search": "A learned potential (OrbMol-v2), with a correction for the solvent that we fitted to DFT, searched at random for the complexes, intermediates and saddles, with protons passing directly or by way of the other molecules. It kept only paths on which the named etchant breaks the named bond, though a water may bind the centre too, and which leave the cluster's other bonds whole. So an attack by another of the molecules, on another bond or on a capping group may be faster. It also left out structures with a further bridge to a metal, which can be much lower. Most of that search ran on a quicker network that we taught to copy the potential, which then refined the lowest. A second search tried more of the waters on each metal, and other ways of sharing them and their protons, at the minima and saddles of the likelier paths, and a third did so again at those that then seemed to decide the barrier. DFT converged those that seemed clearly lower, and ωB97M-V chose among them. B3LYP-D4 binds each of a metal's ligands about 10 kJ/mol more weakly than ωB97M-V. That, and its liking for H₃O⁺, were then allowed for in choosing those forms, the paths and the side wells. All structures are closed shells, so no path by way of radicals, or of the solid's own electrons and holes, was searched.", "structures_and_vibrations": "B3LYP-D4 in PySCF, in a C-PCM continuum of water with SMD's radii (but at least 2 Å for metals), then converged the lowest candidates, followed each saddle downhill to both its ends by relaxations in short steps, and gave the vibrations, by differences of its forces. Its basis is def2-SVP on H to F, and def2-TZVP on heavier atoms without the main groups' f functions, with diffuse functions on N, chalcogens and halogens. Every structure, vibration and energy here is from DFT or beyond. ", "energies": "Final energies are single points by PySCF, in the def2-TZVPD basis with density fitting, in SMD's continuum of water at 25 °C, with SMD18's radii for Br and I and at least 2 Å for each metal. Elements past Kr have def2's scalar-relativistic core potentials, and there is no other relativity, no spin–orbit coupling and no counterpoise correction. The second continuum is C-PCM, with 1.2 times the van der Waals radii (1.32 Å for H, and at least 2.4 Å for metals) and no surface tensions. The values in a vacuum are on the same structures. There most ions with two or more negative charges don't bind their last electrons, which only the basis holds in. CCSD(T) is a composite estimate of its basis limit in a vacuum, with ωB97M-V's solvation energy added: Hartree–Fock in quadruple zeta, MP2's correlation extrapolated from triple and quadruple zeta (both by PySCF), and Psi4's DLPNO-CCSD(T) less its local MP2 in triple zeta, with its normal cut-offs, but for a tight one on pairs and looser ones on triples. The bases are jun-cc-pV(n+d)Z for H, B to F and Al to Cl, cc-pwCVnZ for the d block, and aug-cc-pwCVnZ less its highest diffuse shell for the heavier p block, with core potentials from Cu on. The d block's outer cores and the heavier p block's d shells are correlated, and other cores are frozen. On 14 small reactions of ours, the local approximation was 0.014 eV (0.6% of their mean size) from canonical CCSD(T) on average, and at most 0.04 eV (3%), and bound every complex a little too weakly.", "charges_and_bond_orders": "Charges, Wiberg's bond orders (both in intrinsic atomic orbitals) and frontier levels are ωB97M-V's in SMD. Atoms are numbered by their lines in that point's own structure, and angles are in degrees.", "free_energies": "A free energy adds to each method's energy the zero-point and thermal terms of a rigid rotor and harmonic oscillator, with Grimme's free-rotor entropy for soft modes, at 1 mol/L. Each state is the lowest arrangement that was found for it, with no symmetry number or entropy of conformers, so values are for one bond. Changes of conformer and of hydrogen bonds, the moves of protons away from an intermediate's centre or within the reactants' and products' complexes, and a metal's uptake of water are all taken to be fast.", "barriers_and_rates": "The barrier is the largest rise in free energy along the path, from the separate reactants, their complex, or any intermediate that is reached before that rise's top. B3LYP-D4, with estimated thermal terms, judges which minima off the path are so reached. But where such a minimum seemed deep enough to raise the barrier, and its way in lay within about 30 kJ/mol of that top, ωB97M-V at 25 °C settles it for all methods. Every method's barrier is along the path that is lowest by ωB97M-V, which needn't be its own lowest. Rates are Eyring's, with no tunnelling or recrossing. The continuum is that of pure water at 25 °C at every temperature, which is a rough stand-in for a hot or concentrated bath, and its own entropy is counted in the energy. Bringing molecules together costs a gas's entropy here, so a barrier from the separate reactants probably grows too fast with temperature, by roughly 15 kJ/mol in 100 K, and these rates give no reliable activation energy."}, "known_errors": "These calculations missed their check against measurements, in every method. On 31 measured rates of molecules in water, ωB97M-V's barriers are 13 kJ/mol (17%) off on average, which is over a hundredfold in rate. It orders 49 of 53 clearly different pairs of molecules' rates rightly, but its differences are about as far off as the measured ones are large. Against 19 etch rates of Si, Ge and their compounds, each taken as one site's barrier, it's 27 kJ/mol (30%) off, and orders only 16 of 21 clear pairs rightly, so it doesn't predict selectivities. Its 22 activation energies are 30 kJ/mol (51%) too low on average. No molecule tested an oxidation, fluoride's attack on Si, or any bond of Si or Ge but Si–O, and nothing tested HfO₂, ZrO₂, a low-k film or any III–V compound but AlN. For metals, ωB97M-V's barriers are 15 kJ/mol (29%) too low on average for eight exchanges on dissolved Al and Ga. Against nine etch rates of metals' oxides they are 44 (54%) too low, and order only 8 of 14 clear pairs rightly. In our own tests, three new searches in place of the one, with an earlier and less thorough way of following them up, moved 102 barriers by 4 kJ/mol (6%) on average, 13 of them by over 10, and by at most 26. Converging and vibrating the structures again in a triple-zeta basis on every atom moved 21 smaller cases' barriers by 1.2 kJ/mol (1.4%) on average, and by at most 4. The forces leave out the grid's response. Adding it, on a finer grid, moved 34 structures' free energies by 0.3 kJ/mol on average (0.4% of a typical barrier), and by at most 3.", "separate_reactants": {"about": "The zero of every level is the cluster alone at 1 mol/L, and the etchant together with its waters at 55.3 mol/L, each in the continuum. Its metal has taken up no more water there, so the other levels include any that it then binds.", "cluster": {"centre": "Zr6", "centre's_charge": 1.84, "centre's_neighbours": [{"atoms": "Zr6–O5", "group": "O(Zr), which leaves", "length_ang": 1.965, "bond_order": 0.93, "charge": -0.84, "hydrogen_bonds_accepted": 0}, {"atoms": "Zr6–O7", "group": "OH", "length_ang": 2.01, "bond_order": 0.8, "charge": -0.86, "hydrogen_bonds_accepted": 1, "angle_from_the_leaving_atom": 103}, {"atoms": "Zr6–O8", "group": "OH", "length_ang": 1.994, "bond_order": 0.86, "charge": -0.87, "hydrogen_bonds_accepted": 0, "angle_from_the_leaving_atom": 111}, {"atoms": "Zr6–O9", "group": "OH", "length_ang": 1.986, "bond_order": 0.89, "charge": -0.86, "hydrogen_bonds_accepted": 0, "angle_from_the_leaving_atom": 114}], "highest_filled_eV": -10.892, "lowest_empty_eV": 0.507}, "etchant_with_its_waters": {"molecules": "H₂O", "highest_filled_eV": -11.678}}, "mechanism": "hydrolysis, in which the metal's uptake of water isn't counted as a step of its own", "lowest_path_found": [{"point": "the reactants' complex", "molecules": "Zr₂H₈O₈", "free_energy_at_25_C_kJ_per_mol": {"ωB97M-V": -16.3, "PBE0-D3(BJ)": -11.6, "r²SCAN-D4": -16.9, "LC-ωPBE-D3(BJ)": -13.7, "ωB97M-V in C-PCM": -31.9}, "energy_without_thermal_terms_by_ωB97M-V_kJ_per_mol": -49.5, "centre": "Zr6", "centre's_charge": 1.76, "centre's_neighbours": [{"atoms": "Zr6–O5", "group": "O(Zr), which leaves", "length_ang": 2.001, "bond_order": 0.81, "charge": -0.84, "hydrogen_bonds_accepted": 0}, {"atoms": "Zr6–O7", "group": "OH", "length_ang": 2.016, "bond_order": 0.81, "charge": -0.89, "hydrogen_bonds_accepted": 0, "angle_from_the_leaving_atom": 120}, {"atoms": "Zr6–O8", "group": "OH", "length_ang": 1.999, "bond_order": 0.88, "charge": -0.85, "hydrogen_bonds_accepted": 0, "angle_from_the_leaving_atom": 99}, {"atoms": "Zr6–O9", "group": "OH", "length_ang": 2.021, "bond_order": 0.79, "charge": -0.9, "hydrogen_bonds_accepted": 0, "angle_from_the_leaving_atom": 116}, {"atoms": "Zr6–O10", "group": "OH₂", "length_ang": 2.351, "bond_order": 0.28, "charge": -0.73, "hydrogen_bonds_accepted": 0, "angle_from_the_leaving_atom": 83}]}, {"point": "saddle 1", "what": "Between the two ends of its descents, Zr6–O5 breaks.", "unstable_mode_per_cm": "141i", "that_mode_mostly_changes": ["O5–Zr6"], "free_energy_at_25_C_kJ_per_mol": {"ωB97M-V": 38.1, "PBE0-D3(BJ)": 41.3, "r²SCAN-D4": 36.9, "LC-ωPBE-D3(BJ)": 40.7, "ωB97M-V in C-PCM": 32.3}, "energy_without_thermal_terms_by_ωB97M-V_kJ_per_mol": 3.2, "centre": "Zr6", "centre's_charge": 1.81, "centre's_neighbours": [{"atoms": "Zr6–O5", "group": "OH(Zr), which leaves", "length_ang": 2.902, "bond_order": 0.09, "charge": -0.81, "hydrogen_bonds_accepted": 0}, {"atoms": "Zr6–O7", "group": "OH", "length_ang": 1.977, "bond_order": 0.91, "charge": -0.87, "hydrogen_bonds_accepted": 0, "angle_from_the_leaving_atom": 80}, {"atoms": "Zr6–O8", "group": "OH", "length_ang": 2.03, "bond_order": 0.74, "charge": -0.89, "hydrogen_bonds_accepted": 1, "angle_from_the_leaving_atom": 63}, {"atoms": "Zr6–O9", "group": "OH", "length_ang": 1.982, "bond_order": 0.89, "charge": -0.88, "hydrogen_bonds_accepted": 0, "angle_from_the_leaving_atom": 80}, {"atoms": "Zr6–O10", "group": "OH", "length_ang": 1.988, "bond_order": 0.91, "charge": -0.84, "hydrogen_bonds_accepted": 0, "angle_from_the_leaving_atom": 169}]}, {"point": "the products' complex", "molecules": "2 ZrH₄O₄", "free_energy_at_25_C_kJ_per_mol": {"ωB97M-V": 32.6, "PBE0-D3(BJ)": 28.0, "r²SCAN-D4": 28.0, "LC-ωPBE-D3(BJ)": 32.4, "ωB97M-V in C-PCM": 40.8}, "energy_without_thermal_terms_by_ωB97M-V_kJ_per_mol": -1.5, "centre": "Zr6", "centre's_charge": 1.84, "centre's_neighbours": [{"atoms": "Zr6–O5", "group": "OH(Zr), which leaves", "length_ang": 4.029, "bond_order": 0, "charge": -0.85, "hydrogen_bonds_accepted": 1}, {"atoms": "Zr6–O7", "group": "OH", "length_ang": 1.969, "bond_order": 0.93, "charge": -0.87, "hydrogen_bonds_accepted": 0}, {"atoms": "Zr6–O8", "group": "OH", "length_ang": 2.02, "bond_order": 0.76, "charge": -0.86, "hydrogen_bonds_accepted": 1}, {"atoms": "Zr6–O9", "group": "OH", "length_ang": 1.991, "bond_order": 0.9, "charge": -0.85, "hydrogen_bonds_accepted": 0}, {"atoms": "Zr6–O10", "group": "OH", "length_ang": 1.978, "bond_order": 0.9, "charge": -0.88, "hydrogen_bonds_accepted": 0}]}], "barrier": {"at_25_C_kJ_per_mol": {"ωB97M-V": 54.4, "PBE0-D3(BJ)": 52.9, "r²SCAN-D4": 53.9, "LC-ωPBE-D3(BJ)": 54.4, "ωB97M-V in C-PCM": 72.7}, "range_over_the_methods_kJ_per_mol": 19.8, "that_range_as_percent_of_ωB97M-V's_barrier": 36, "by_ωB97M-V_it_runs": "from the reactants' complex to saddle 1", "its_parts_by_ωB97M-V_kJ_per_mol": {"energy_in_a_vacuum": 31.9, "the_continuum": 20.8, "zero_point_energy": -2.3, "thermal_enthalpy": -3.7, "minus_T_times_entropy": 7.7}, "the_same_rise_by_the_structures'_B3LYP-D4_kJ_per_mol": 53.2}, "rates": [{"celsius": 25, "barrier_by_ωB97M-V_kJ_per_mol": 54.4, "log10_of_the_rate_per_second_in_pure_water": {"ωB97M-V": 3.3, "PBE0-D3(BJ)": 3.5, "r²SCAN-D4": 3.4, "LC-ωPBE-D3(BJ)": 3.3, "ωB97M-V in C-PCM": 0.1}}, {"celsius": 80, "barrier_by_ωB97M-V_kJ_per_mol": 55.7, "log10_of_the_rate_per_second_in_pure_water": {"ωB97M-V": 4.6, "PBE0-D3(BJ)": 4.9, "r²SCAN-D4": 4.7, "LC-ωPBE-D3(BJ)": 4.6, "ωB97M-V in C-PCM": 2.0}}, {"celsius": 160, "barrier_by_ωB97M-V_kJ_per_mol": 57.8, "log10_of_the_rate_per_second_in_pure_water": {"ωB97M-V": 6.0, "PBE0-D3(BJ)": 6.2, "r²SCAN-D4": 6.1, "LC-ωPBE-D3(BJ)": 6.0, "ωB97M-V in C-PCM": 3.9}}], "net_reaction": {"about": "That bond's reaction with the neutral reagent, between separate molecules in the continuum with no explicit water, each at 1 mol/L but for water, which is pure. Against eight measured equilibria, ωB97M-V's net reactions are 28 kJ/mol (109%) too favourable for the four in which HF replaces a borate's OH, and 6 (47%) off on average for the rest.", "smiles": "O + [OH][Zr]([OH])([OH])[O][Zr]([OH])([OH])[OH] >> [OH][Zr]([OH])([OH])[OH] + [OH][Zr]([OH])([OH])[OH]", "free_energy_at_25_C_kJ_per_mol": {"ωB97M-V": 3.5, "PBE0-D3(BJ)": 7.0, "r²SCAN-D4": 6.9, "LC-ωPBE-D3(BJ)": 4.0, "CCSD(T)": 14.0, "ωB97M-V in C-PCM": -0.5}, "energy_without_thermal_terms_by_ωB97M-V_kJ_per_mol": 39.0}, "starts_in_the_search": 10974, "series": ["M(OH)₃–OM(OH)₃, in which what changes is the element M", "Zr(OH)₃–OZr(OH)₃ with each etchant"], "structures_ang": {"the separate cluster": ["O -2.193 0.197 0.410", "Zr -0.830 1.626 0.613", "O -0.705 2.315 2.484", "O -1.152 3.175 -0.607", "O 0.803 0.642 0.095", "Zr 1.154 -1.198 -0.498", "O -0.678 -2.026 -0.481", "O 2.355 -2.143 0.782", "O 2.017 -1.304 -2.283", "H -1.859 -0.671 0.086", "H -0.730 1.782 3.292", "H -1.416 3.128 -1.537", "H -1.011 -2.685 -1.108", "H 2.250 -2.194 1.743", "H 1.997 -0.644 -2.992"], "the reactants' complex": ["O 0.002 0.171 -3.483", "Zr -0.331 1.111 -1.761", "O -0.242 3.074 -2.116", "O -2.115 0.627 -0.938", "O 0.885 0.580 -0.343", "Zr 1.049 -0.670 1.212", "O 1.115 0.046 3.095", "O 3.002 -1.078 1.088", "O 0.415 -2.565 0.909", "O -1.246 -0.212 1.437", "H 0.481 -0.660 -3.613", "H -0.094 3.765 -1.454", "H -2.857 0.205 -1.396", "H 0.348 0.412 3.557", "H 3.639 -1.200 0.372", "H -0.527 -2.788 0.930", "H -1.719 0.026 0.590", "H -1.808 -0.842 1.913"], "saddle 1": ["O 2.763 1.340 2.345", "Zr 1.324 0.352 1.434", "O 1.830 -1.529 0.969", "O -0.358 0.225 2.516", "O 0.783 1.168 -0.248", "Zr -1.348 -0.448 -1.375", "O -2.164 0.036 0.360", "O -0.797 1.193 -2.435", "O 0.077 -1.820 -1.247", "O -2.745 -1.350 -2.464", "H 3.267 2.140 2.139", "H 2.730 -1.886 0.939", "H -0.565 0.743 3.308", "H -1.658 0.131 1.198", "H -0.729 1.227 -3.400", "H 0.755 -1.837 -0.537", "H 0.537 1.538 -1.114", "H -3.702 -1.224 -2.388"], "the products' complex": ["O 1.113 1.706 -0.231", "Zr -0.818 1.854 0.085", "O -1.239 0.886 1.792", "O -1.387 3.745 0.134", "O -1.754 0.814 -1.352", "Zr 0.805 -2.026 -0.082", "O -0.008 -1.572 1.652", "O 2.350 -0.745 -0.308", "O 1.369 -3.927 -0.260", "O -0.485 -1.642 -1.531", "H 1.645 0.873 -0.289", "H -1.525 1.273 2.632", "H -0.856 4.550 0.038", "H -0.479 -0.716 1.806", "H 3.097 -0.872 -0.912", "H 1.459 -4.576 0.454", "H -2.301 1.167 -2.070", "H -0.986 -0.792 -1.557"]}, "run_times": ["search by a learned potential (OrbMol-v2) plus a model of solvation, 4 runs (15 to 18 atoms): 187 to 969 s each on 16 vCPUs (AMD EPYC, Intel Xeon).", "convergence of saddles, with the descents to their ends, by B3LYP-D4 in C-PCM water, in PySCF (18 atoms): 557 s on 8 vCPUs (AMD EPYC).", "relaxation of the lowest candidates by B3LYP-D4 in C-PCM water, in PySCF, 3 runs (15 to 18 atoms): 233 to 507 s each on 8 vCPUs (AMD EPYC).", "vibrations by B3LYP-D4 in C-PCM water, in PySCF, 4 runs (15 to 18 atoms): 340 to 552 s each on 16 vCPUs (AMD EPYC).", "def2-TZVPD single points in PySCF, in four functionals in SMD water, and in ωB97M-V also in C-PCM and a vacuum, 6 runs (3 to 18 atoms): 18 to 616 s each on 4 vCPUs (AMD EPYC).", "search by a learned potential (OrbMol-v2) plus a model of solvation, 2 runs (3 to 9 atoms): 10 to 228 s each on 4 vCPUs (AMD EPYC).", "relaxation of the lowest candidates by B3LYP-D4 in C-PCM water, in PySCF, 2 runs (3 to 9 atoms): 17 to 136 s each on 4 vCPUs (AMD EPYC).", "vibrations by B3LYP-D4 in C-PCM water, in PySCF, 2 runs (3 to 9 atoms): 7 to 128 s each on 4 vCPUs (AMD EPYC)."]}